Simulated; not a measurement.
{"formula": "CuTa2O6", "space_group": "P4_2/mnm", "property": "vacancy", "of": {"defect": "Cu vacancy", "charge": 0}, "method": {"name": "r²SCAN supercell, relaxed in a fixed cell", "program": "dft", "known_error": "In 25 pure metals the vacancy's energy was 0.3 eV from the measured one on average and up to 1.1 eV off, and five vacancies other than O's in compounds with a gap were 0.2 to 1.1 eV too low; no alloy or metallic compound was checked, and of magnetic compounds only two oxides, whose O vacancies were 0.3 and 0.9 eV too high."}, "notes": ["Only the neutral defect was calculated, though in a crystal with a gap a charged one may cost less.", "The values leave out spin–orbit coupling.", "The remaining notes are on the crystal's structure and ground state.", "A real form can lie above another if it is made at high pressure or temperature. DFT can also misrank two forms, as r²SCAN puts rutile above anatase, and hcp Co above bcc.", "r²SCAN can choose the wrong magnetic order, or give one to a crystal that really has none."], "caution": "The crystal's structure or ground state is in some doubt; see the notes after the results.", "values": {"formation_energy_with_its_atom_put_in_its_element_eV": null, "element_as": null, "change_of_net_moment_muB": null}, "structure": {"cell": {"a": 4.696, "c": 9.267}, "sites": [["Cu", "2a", 0, 0, 0], ["Ta", "4e", 0, 0, 0.3316], ["O", "4f", 0.3054, 0.3054, 0], ["O", "8j", 0.2952, 0.2952, 0.3212]], "relaxed_in": "r²SCAN", "starting_structure": "a calculated one from the Materials Project"}, "ground_state": {"method": "r²SCAN", "program": "dft", "energy_above_hull_meV_per_atom": 43, "magnetic_order": "antiferromagnetic"}, "notes_on_the_results": {"notes": ["Its energy isn't settled. The crystal itself has a lower form, into which the defect lets it relax. With the atom put back, the supercell of 108 atoms relaxes to 11 meV per atom under the crystal, or 1.24 eV in all. There O has moved furthest, by 0.23 Å, and to within 0.1 Å the space group is P1. In a supercell of 108 atoms that repeats every 10.4 Å, the calculation gave 2.28 eV for the vacancy, against fcc Cu (space group Fm-3m). That is after 0.16 eV was taken off, by an estimate, for electrons or holes that crowd the bands. The vacancy is set against the supercell relaxed without it, which lies 1.24 eV under the undistorted crystal. The cell's net moment changed by 0.84 μB. A lone vacancy's energy in this crystal may be very different, so nothing here counts as a value. A learned potential (PET-OMat) finds the crystal itself ready to distort, as DFT does, so DFT started from the undistorted crystal. There was no general search for other minima, and one may be lower. Four further starting structures for DFT had a new bond between two of the vacancy's anions. Those gave no clearly lower form.", "The remaining notes are on the crystal's structure and ground state.", "Another structure of this formula, one from OQMD in space group Pmmm, lies 41 meV per atom below the crystal.", "Without a U, the gap in r²SCAN of a compound with moments on an open d shell can be several times too narrow."]}, "run_times": {"this_property": ["The learned potential PET-OMat, relaxations of a supercell with a vacancy (107 atoms, 1 defect position): 1.8 min on 16 vCPUs (AMD EPYC).", "r²SCAN relaxation in a fixed cell, 6 runs (12 k-points, spin-polarised): from 7.1 min (108 atoms, 9 steps) to 13 min (107 atoms, 22 steps) on 16 vCPUs (AMD EPYC), summing to 63 min.", "r²SCAN single point, 10 runs (spin-polarised): from 23 s (36 atoms, 36 k-points) to 12 min (107 atoms, 45 k-points) on 16 vCPUs (AMD EPYC), summing to 49 min.", "Together these used 30 vCPU-hours.", "Its runs, timed or not, include those on the perfect crystal, but not any shared ones behind its element's energy."]}}